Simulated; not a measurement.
{"formula": "Li2TlReBr8", "space_group": "P-1", "property": "effective masses", "method": {"name": "r²SCAN+rVV10 without spin–orbit coupling or phonons, as the bare bands' conductivity masses, averaged over each edge's carriers at 300 K", "program": "The DFT code and BoltzTraP2 26.3.1", "known_error": "We have no test on magnets, whose masses depend strongly on the functional."}, "notes": ["A carrier's mass is the harmonic mean over directions.", "The distance to the next band is the least at one k-point, among the states within 0.1 eV of the edge.", "Spin–orbit coupling on its heavy atoms can change the masses markedly.", "The moments are held in their order, which a real crystal may have lost at 300 K. Another order, even of nearly the same energy, can halve or double a heavy mass.", "Values are capped at 50 mₑ. A heavier mass is only rough, and the interpolation's noise can make it far too light.", "The remaining notes are on the crystal's structure and ground state.", "Without a U, the gap in r²SCAN+rVV10 of a compound with moments on an open d shell can be several times too narrow.", "The magnetic orders were compared without spin–orbit coupling, which is strong on Re, and can change which is lowest.", "r²SCAN+rVV10 can choose the wrong magnetic order, or give one to a crystal that really has none."], "caution": "Some of these results are doubtful; see the notes after them.", "values": {"electron_mass_mₑ": 2.6, "electron_masses_by_direction_mₑ": {"at 4° from c": 1.1, "at 15° from the normal to the bc plane": 6.5, "at 25° from b": 19}, "electron_density_of_states_mass_mₑ": 2.7, "effective_density_of_conduction_states_at_300_K_per_cm3": 1.1e+20, "distance_to_the_next_conduction_band_of_its_spin_eV": 0.54, "hole_mass_mₑ": 0.53, "hole_masses_by_direction_mₑ": {"at 2° from c": 0.19, "at 14° from [1−10]": 3.1, "at 14° from [110]": "over 50"}, "hole_density_of_states_mass_mₑ": 1.7, "effective_density_of_valence_states_at_300_K_per_cm3": 5.7e+19, "distance_to_the_next_valence_band_of_its_spin_eV": 0.37}, "structure": {"cell": {"a": 6.62, "b": 6.596, "c": 8.393, "alpha": 69.35, "beta": 88.87, "gamma": 78.87}, "sites": [["Li", "2i", 0.4694, 0.3127, 0.1907], ["Tl", "1a", 0, 0, 0], ["Re", "1b", 0, 0, 0.5], ["Br", "2i", 0.0805, 0.2688, 0.2173], ["Br", "2i", 0.1307, 0.2162, 0.652], ["Br", "2i", 0.3508, 0.7646, 0.5244], ["Br", "2i", 0.4167, 0.7298, 0.0814]], "relaxed_in": "r²SCAN+rVV10", "starting_structure": "a calculated one from the Alexandria database"}, "ground_state": {"method": "r²SCAN+rVV10", "program": "dft", "energy_above_hull_meV_per_atom": 65, "magnetic_order": "antiferromagnetic"}, "notes_on_the_results": {"notes": ["Holes: 0.19 mₑ at 2° from c, 3.12 at 14° from [1−10] and 110 at 14° from [110], with a harmonic mean of 0.53. Their density-of-states mass, with all bands and valleys, is 1.73 mₑ. At the edge's own wavevector, the next band of its spin lies 0.47 eV lower. Among the states within 0.1 eV of the edge, that vertical distance falls to about 0.37 eV.", "The gap of these bands, 0.19 eV, is well under HSE06's, 0.61, so a light band's mass is probably too light.", "The magnetic cell is twice as large as the crystal's primitive cell. That folds the bands, so the next band can be the same one, brought from another wavevector."]}, "run_times": {"this_property": ["r²SCAN+rVV10 single point with band energies, 6 runs (24 atoms, 72 k-points, spin-polarised): from 41 s (bands at 42 k-points) to 2.6 min (bands at 320 k-points) on 16 vCPUs, summing to 10 min.", "BoltzTraP2, band interpolation and Boltzmann transport (24 atoms, 6 bands, 796 irreducible k-points): 19 s on 4 vCPUs (AMD EPYC).", "Together these used 2.7 vCPU-hours."]}}